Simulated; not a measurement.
{"material": "Cmcm VB(010) on P6₃/mmc TiSe(10-10)", "family": "joints between two conductors", "design": {"substrate": "TiSe", "film": "VB", "fit": 1}, "method": "One abrupt interface between two stoichiometric slabs in vacuum, at 0 K, with the film strained to the substrate. Indices are on the axes of each space group's standard setting. Each crystal was relaxed beforehand in r²SCAN+rVV10 in VASP. The learned potential PET-MAD ranked its faces and endings, and with D3 chose the arrangement, and but for magnetic metals and some other magnets set the film's thinning and inner displacements and each slab's far face, which DFT holds as they are. r²SCAN+rVV10 in our DFT code (PAW, 480 eV, dipole correction) relaxed up to 6 Å on each side of the interface, and the same atoms of each slab alone, for up to three pairs of endings. The values are those of the pair with the highest work of separation less the cost of its two cuts, which is the potential's less what the bare slabs gain in DFT.", "check_against_measurements": {"summary": "The works were compared with published values for 30 pairs. The 6 pairs of solid elements, whose values rest on estimated surface energies, were 0.27 J/m² off (root mean square), but the 24 of a metal on a carbide, nitride or boride, mostly measured as liquid drops and then raised by 28% (the median by which the solid metals' calculated surface energies exceed their liquids' measured surface tensions), were 1.3 J/m² too high on average, and their differences hardly beat predicting none (1.15 against 1.26 J/m²). The work functions of 41 faces, nearly all of elements, were 0.31 eV off, and 0.11 eV too low on average. Works between other compounds, and the distance, are unchecked. About a fifth of the library was added after this comparison: most of its magnets, ordered alloys and semimetals, every crystal of over 24 atoms, and those with Pr, Nd or a noble gas.", "properties": {"work of separation": {"bar": "missed, with an error in a change of 1.18 J/m², against a bar of 0.45 and 1.44 for predicting no change", "least_change_taken_as_resolved": "1.45 J/m²"}, "contact potential": {"bar": "missed, with an error in a change of 0.41 eV, against a bar of 0.30 and 0.82 for predicting no change", "least_change_taken_as_resolved": "0.45 eV"}}}, "warnings": ["Nothing tests how far the two crystals would react in time, or whether this interface could be grown. Other faces, endings or oxygen contents can give very different values."], "caution": "Some of these results are doubtful; see the notes after them.", "substrate": {"formula": "TiSe", "space_group": "P6_3/mmc", "lattice_lengths_A": [3.415, 3.415, 6.753], "face": "(10-10)", "cells_in_the_ending": 1, "outer_planes_before_relaxing": "Se, Ti₂ at 1.0 Å, Se at 2.0 Å, Se at 3.0 Å", "on_the_relaxed_bare_face": "each element's outermost atom lies at a depth of 0.0 Å for Se and 1.3 Å for Ti", "bare_work_function_eV": 3.95}, "film": {"formula": "VB", "space_group": "Cmcm", "lattice_lengths_A": [3.031, 7.999, 2.955], "face": "(010)", "cells_in_the_ending": 1, "outer_planes_before_relaxing": "V, B at 0.7 Å, B at 1.7 Å, V at 2.4 Å", "on_the_relaxed_bare_face": "each element's outermost atom lies at a depth of 0.0 Å for V and 0.6 Å for B", "note": "The lattice lengths are the unstrained crystal's, and the bare levels the strained film's.", "bare_work_function_eV": 3.8}, "fit": "5 cells of VB(010) on 2 of TiSe(10-10), with [10-2] along [0001], in 46.1 Å² and 92 atoms; the film is strained by +2.5% and +0.4% in the plane and −0.3% along its normal", "values": {"work_of_separation_J_per_m2": 3.22, "shortest_distance_across_A": 2.36, "contact_potential_eV": -0.14}, "standard_errors": {}, "definitions": {"work_of_separation_J_per_m2": "The energy to part the interface into two relaxed slabs, with the film still strained.", "shortest_distance_across_A": "The shortest distance between an atom of the substrate and one of the film.", "contact_potential_eV": "The film's work function less the substrate's, on the bare faces that join."}, "search": ["the learned potential PET-MAD, with D3's dispersion, relaxed 32 placings of 2 pairs of endings, and has a work of separation of 3.25 J/m² for this one", "TiSe ends, before relaxing and in one cell of its face, in Se, Ti₂ at 1.0 Å, Se at 2.0 Å, Se at 3.0 Å", "VB ends, before relaxing and in one cell of its face, in V, B at 0.7 Å, B at 1.7 Å, V at 2.4 Å"], "other_endings": ["in the same DFT with VB ending in B, V at 0.7 Å, V at 2.3 Å, B at 3.0 Å, which ranks 1.35 J/m² behind: contact potential +1.42 eV and work of separation 2.20 J/m², with a bare work function of 5.37 eV for VB and B–Se nearest across (its joined cell's furthest atom, of Ti, moved 0.54 Å)"], "bonding": "shortest distance across 2.36 Å (B–Se, the film's atom first); contacts within 1.17 times their covalent radii and 0.7 Å of both atoms' shortest: B–Se 2.2 per nm² at 2.36 Å, B–Ti 4.3 per nm² at 2.38 Å, V–Se 13.0 per nm² at 2.45–2.64 Å, V–Ti 21.7 per nm² at 2.62–2.91 Å", "structure": {"cell_A": [[0.0, 6.753, 0.0], [-6.829, 0.0, 0.0], [0.0, 0.0, 35.84]], "symbols": "Se Ti Ti Se Se Ti Ti Se Se Ti Ti Se Se Ti Ti Se Se Ti Ti Se Se Ti Ti Se Se Ti Ti Se Se Ti Ti Se V B B V V B B V V B B V V B B V V B B V V B B V V B B V V B B V V B B V V B B V V B B V V B B V V B B V V B B V V B B V", "substrate_atoms": 32, "positions_from_the_learned_potential_A": [[-3.42, 1.69, 6.58], [-1.71, 0.2, 7.87], [-1.71, 3.18, 7.86], [-0.0, 5.07, 8.45], [-1.71, 1.69, 9.78], [-0.0, 6.71, 10.57], [-0.0, 3.42, 10.57], [-1.71, 5.07, 11.58], [-3.43, 1.82, 12.6], [-1.94, 6.74, 13.52], [-1.48, 3.39, 13.51], [-0.03, 5.2, 14.59], [-1.7, 1.69, 15.46], [-3.38, 6.71, 16.51], [-3.16, 2.6, 17.35], [-1.71, 5.06, 17.57], [-0.0, 1.69, 6.58], [-5.12, 0.2, 7.87], [-5.12, 3.18, 7.86], [-3.42, 5.07, 8.45], [-5.13, 1.69, 9.78], [-3.42, 6.71, 10.57], [-3.42, 3.42, 10.57], [-5.12, 5.07, 11.58], [-6.81, 1.55, 12.6], [-4.89, 6.74, 13.58], [-5.35, 3.39, 13.57], [-3.38, 4.93, 14.59], [-5.12, 1.69, 15.72], [-0.25, 0.77, 17.35], [-0.02, 3.42, 16.53], [-5.12, 5.08, 17.2], [-1.71, 1.69, 29.26], [-2.39, 3.71, 28.72], [-3.07, 2.36, 27.7], [-3.76, 4.39, 27.04], [-3.07, 2.36, 25.39], [-1.03, 3.04, 24.74], [-1.71, 1.69, 23.73], [-2.39, 3.71, 23.07], [-1.71, 1.69, 21.4], [-2.39, 3.71, 20.76], [-3.09, 2.39, 19.71], [-3.74, 4.46, 19.12], [-4.44, 3.04, 29.26], [-5.12, 5.06, 28.72], [-5.81, 3.71, 27.7], [-6.49, 5.74, 27.04], [-5.81, 3.71, 25.39], [-3.76, 4.39, 24.74], [-4.44, 3.04, 23.73], [-5.12, 5.06, 23.08], [-4.43, 3.04, 21.42], [-5.12, 5.06, 20.77], [-5.8, 3.68, 19.82], [-6.5, 5.67, 19.12], [-0.34, 4.39, 29.26], [-1.02, 6.41, 28.72], [-1.71, 5.06, 27.7], [-2.39, 0.34, 27.04], [-1.71, 5.07, 25.39], [-6.49, 5.74, 24.74], [-0.34, 4.39, 23.73], [-1.02, 6.42, 23.08], [-0.33, 4.38, 21.45], [-1.02, 6.42, 20.76], [-1.71, 5.07, 19.93], [-2.4, 0.36, 19.07], [-3.07, 5.74, 29.26], [-3.76, 1.01, 28.72], [-4.44, 6.41, 27.7], [-5.12, 1.69, 27.04], [-4.44, 6.42, 25.39], [-2.39, 0.34, 24.74], [-3.07, 5.74, 23.73], [-3.76, 1.02, 23.07], [-3.08, 5.75, 21.45], [-3.76, 1.03, 20.74], [-4.45, 6.45, 19.82], [-5.12, 1.69, 19.02], [-5.81, 0.34, 29.26], [-6.49, 2.36, 28.72], [-0.34, 1.01, 27.7], [-1.02, 3.04, 27.04], [-0.34, 1.01, 25.39], [-5.12, 1.69, 24.74], [-5.81, 0.34, 23.73], [-6.49, 2.36, 23.07], [-5.81, 0.34, 21.42], [-6.48, 2.35, 20.74], [-0.33, 0.99, 19.72], [-1.02, 3.01, 19.07]], "relaxed_positions_A": [[-3.42, 1.69, 6.58], [-1.71, 0.2, 7.87], [-1.71, 3.18, 7.86], [-0.0, 5.07, 8.45], [-1.71, 1.69, 9.78], [-0.0, 6.71, 10.57], [-0.0, 3.42, 10.57], [-1.71, 5.07, 11.58], [-3.43, 1.81, 12.6], [-1.97, 6.75, 13.56], [-1.45, 3.38, 13.56], [-0.03, 5.21, 14.59], [-1.71, 1.69, 15.49], [-3.38, 6.72, 16.5], [-3.14, 2.6, 17.41], [-1.71, 5.06, 17.63], [-0.0, 1.69, 6.58], [-5.12, 0.2, 7.87], [-5.12, 3.18, 7.86], [-3.42, 5.07, 8.45], [-5.13, 1.69, 9.78], [-3.42, 6.71, 10.57], [-3.42, 3.42, 10.57], [-5.12, 5.07, 11.58], [-6.81, 1.56, 12.6], [-4.87, 6.75, 13.62], [-5.38, 3.38, 13.62], [-3.38, 4.91, 14.59], [-5.12, 1.69, 15.76], [-0.28, 0.78, 17.41], [-0.03, 3.41, 16.51], [-5.12, 5.07, 17.24], [-1.71, 1.69, 29.33], [-2.39, 3.71, 28.8], [-3.07, 2.36, 27.78], [-3.76, 4.39, 27.12], [-3.07, 2.36, 25.47], [-1.03, 3.04, 24.81], [-1.71, 1.69, 23.81], [-2.39, 3.71, 23.14], [-1.71, 1.69, 21.46], [-2.39, 3.7, 20.83], [-3.08, 2.39, 19.78], [-3.75, 4.44, 19.17], [-4.44, 3.04, 29.33], [-5.12, 5.06, 28.8], [-5.8, 3.71, 27.78], [-6.49, 5.74, 27.12], [-5.81, 3.71, 25.47], [-3.76, 4.39, 24.81], [-4.44, 3.04, 23.81], [-5.12, 5.06, 23.15], [-4.44, 3.04, 21.48], [-5.12, 5.06, 20.83], [-5.8, 3.68, 19.88], [-6.5, 5.69, 19.17], [-0.34, 4.39, 29.33], [-1.02, 6.41, 28.8], [-1.71, 5.06, 27.78], [-2.39, 0.34, 27.12], [-1.71, 5.06, 25.47], [-6.49, 5.74, 24.81], [-0.34, 4.39, 23.81], [-1.02, 6.42, 23.14], [-0.33, 4.38, 21.51], [-1.02, 6.42, 20.83], [-1.71, 5.06, 19.99], [-2.4, 0.37, 19.13], [-3.07, 5.74, 29.33], [-3.75, 1.01, 28.8], [-4.44, 6.41, 27.78], [-5.12, 1.69, 27.12], [-4.44, 6.42, 25.47], [-2.39, 0.34, 24.81], [-3.07, 5.74, 23.81], [-3.76, 1.01, 23.13], [-3.09, 5.75, 21.51], [-3.76, 1.03, 20.79], [-4.45, 6.44, 19.88], [-5.12, 1.69, 19.1], [-5.8, 0.34, 29.33], [-6.49, 2.36, 28.8], [-0.34, 1.01, 27.78], [-1.02, 3.04, 27.12], [-0.34, 1.01, 25.47], [-5.12, 1.69, 24.81], [-5.8, 0.34, 23.81], [-6.49, 2.36, 23.13], [-5.81, 0.34, 21.48], [-6.48, 2.34, 20.79], [-0.33, 0.99, 19.78], [-1.01, 3.01, 19.13]], "largest_force_eV_per_A": 0.029}, "notes_on_the_results": {"warnings": ["The joined cell has rearranged, moving an atom of Ti in TiSe by 1.2 Å, and another search could end elsewhere.", "The calculated cell of TiSe differs in shape from its measured one by over 5%, so the fit and the strains may not be the real crystal's."]}, "run_times": ["structure search with the learned potential PET-MAD and D3 (92 atoms): 123 s on 16 vCPUs (Intel Xeon).", "r²SCAN+rVV10 relaxation of a slab in our DFT code, 5 runs (32 to 92 atoms): 45 to 476 s each on 16 vCPUs (AMD EPYC, Intel Xeon).", "r²SCAN+rVV10 single point of a slab in our DFT code, 5 runs (32 to 92 atoms): 26 to 339 s each on 16 vCPUs (AMD EPYC, Intel Xeon)."]}